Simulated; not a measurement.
{"formula": "In2O3", "space_group": "Ia-3", "property": "point defect", "of": {"defect": "C on O's site"}, "method": {"name": "HSE06 supercell at one k-point, with the atoms relaxed from where r²SCAN left them after a search in PBEsol, and corrected for its size, with r²SCAN's changes of energy in a larger supercell of 160 atoms", "program": "VASP 6.6.1, with our DFT code for the band gap and the permittivities, and pydefect 0.10.1 for the correction", "known_error": "Only two deep acceptors' levels were checked, which were 0.06 and 0.13 eV deeper than measured; those tests had no larger supercell and no relaxation in the hybrid."}, "notes": ["The remaining notes are on the crystal's structure and ground state.", "The gap of an oxide of Zn, Cd, In or tetravalent Sn in r²SCAN is often half the real one."], "caution": "Some of these results are doubtful; see the notes after them.", "structure": {"cell": {"a": 10.158}, "sites": [["In", "8a", 0, 0, 0], ["In", "24d", 0.2839, 0, 0.25], ["O", "48e", 0.0954, 0.1402, 0.6321]], "relaxed_in": "r²SCAN", "starting_structure": "a measured one from the Crystallography Open Database"}, "values": {"host_band_gap_eV": 2.6, "stable_charges": null, "transition_levels": [{"charges": "+4/+2", "above_valence_band_eV": null, "below_conduction_band_eV": null}, {"charges": "+2/+1", "above_valence_band_eV": null, "below_conduction_band_eV": null}, {"charges": "+1/0", "above_valence_band_eV": null, "below_conduction_band_eV": null}]}, "ground_state": {"method": "r²SCAN", "program": "our DFT code", "energy_above_hull_meV_per_atom": 0, "magnetic_order": "none"}, "notes_on_the_results": {"notes": ["Charges from +4 to −2 were calculated, in a supercell of 80 atoms whose images lie 10.2 Å apart. There, at one mean-value k-point, away from Γ, VASP relaxed 57 defect structures with PBEsol, and then, with r²SCAN, the best at each charge that the defect held. A relaxation stops, often at its first step in the second functional, once it is predicted to gain under 4 meV more in the first or 8 meV in the second, and that gain is counted. One that runs out of steps may have up to 50 meV left. The size correction (after Kumagai and Oba) uses a static permittivity of 10.5.", "VASP then relaxed the perfect cell and seven of the defect's structures in HSE06, on the same lattice. The perfect cell's atoms hardly moved. The valence-band top is the perfect cell's highest level, moved by r²SCAN's step from its k-point to the true top, and the gap of 2.6 eV is HSE06's by our DFT code.", "With r²SCAN, VASP also relaxed the states that are stable or nearly so in a larger supercell, of 160 atoms whose images lie 14.4 Å apart, and corrected them likewise. That changed their energies by +0.09 eV at +4, +0.06 eV at +2, +0.11 eV at +1, +0.02 eV at 0 and −0.01 eV at −1. HSE06 wasn't run in that cell, and its energies at those charges are given the same changes.", "As the Fermi level rises through the gap, the defect's charge seems to go from +4 to +2, then +1, then 0. (+4/+2) isn't settled: at a charge of +3, the search for a trapped electron found only one that has at most a quarter of its orbital on any one atom, and whose depth this method can't give. Such a carrier can still be a small polaron that one atom shares with its neighbours. By r²SCAN or r²SCAN+rVV10, with the self-interaction taken out, most that we examined had over two thirds of their orbital on seven atoms. Whatever that state's energy, the charges +4 and +2 cross 2.30 eV above the valence-band top and 0.29 eV below the conduction-band bottom. The charge of +2 may not be stable at all, since the state at a charge of +3 may lie lower. (+2/+1) isn't settled, and came out 2.53 eV above the valence-band top and 0.07 eV below the conduction-band bottom. (+1/0) isn't settled: at a charge of 0, a further electron may well be held like the one before it, but this method can't show by how much. It isn't known whether the defect can turn negative.", "Counting from the valence-band top, the study from r²SCAN's energies, in the same gap, has (+4/+2) unsettled at 2.12 eV; (+2/+1) at 2.51 eV; (+1/−1) unsettled at 2.54 eV. Not all of that study's levels are settled.", "At a charge of +1, with one unpaired electron and 65% of the atoms' spin on one C and one O, it has 1 O at 1.42 Å and 3 In at 2.20 to 2.31 Å, where O had 4 In at 2.14 to 2.22 Å, and lies 0.9 Å off the site, and one O atom has moved 0.8 Å towards the defect's site. At a charge of +2, with two unpaired electrons and 66% of the atoms' spin on one C and one O, it has 1 O at 1.34 Å and 1 In at 2.22 Å, where O had 4 In at 2.14 to 2.22 Å, and lies 1.0 Å off the site, and one O atom has moved 0.8 Å towards the defect's site. At a charge of +4, it has 2 O at 1.30 Å, where O had 4 In at 2.14 to 2.22 Å, and lies 2.0 Å off the site.", "In HSE06 some of the charge is in a band at a charge of +3, so that state is left out.", "The defect's own relaxation in HSE06 gained 0.04 eV at +4, 0.02 eV at +2, 0.01 eV at +1, 0.02 eV at 0, 0.01 eV at −1 and 0.02 eV at −2.", "These further numbers aren't settled. A state at a charge of +3 isn't counted, since some of the charge is in a band. If it is counted, then by HSE06's own states, at +4, +3, +2, +1, 0, −1 and −2, (+4/+3) lies 0.40 eV below the conduction-band bottom, (+3/+2) lies 0.19 eV below the conduction-band bottom and (+1/0) lies 0.12 eV inside the conduction band. The energy of an electron in a wide orbital depends on the cell. At its one k-point, the perfect crystal's lowest empty level lies 0.94 eV above the conduction-band bottom, and the electron gains up to 0.12 eV by exchange with itself.", "No charge more positive than +4 was calculated, though it may reach one, so a level may be missing. Each charge's spin was chosen in PBEsol, at a k-point that splits degenerate levels, so a higher one may be the true one. At a charge of +4 it has moved so far that it is really an interstitial beside a vacancy. Only the nearest neighbours are listed, so longer bonds may be left out.", "HSE06 often makes so wide a gap too narrow, by a few tenths of an eV or, in the widest, by over 2 eV, so levels may lie further from one edge or both than is given, and one just inside the true gap may be missed."]}, "run_times": {"this_property": ["Our DFT code, r²SCAN single point (40 atoms, 3×3×3 k-mesh): 7 s on 4 vCPUs (AMD EPYC).", "Our DFT code, HSE06 single point with band energies (40 atoms, 3×3×3 k-mesh, bands at 4 k-points): 1.7 min on 32 vCPUs (AMD EPYC).", "Our DFT code, r²SCAN single point with band energies (40 atoms, 32 k-points, bands at 4 k-points): 18 s on 4 vCPUs (AMD EPYC).", "Our DFT code, r²SCAN DFPT Γ-point phonons, permittivity and Born charges with their ground state (40 atoms, 3×3×3 k-mesh, 3×3×3 k-mesh for the density and further k-points of its own for the field's response): 2.6 min on 16 vCPUs (AMD EPYC).", "pydefect, finite-size charge corrections, 64 runs: 2 to 4 s each on 4 vCPUs, summing to 2.5 min.", "Its runs, timed or not, include those on the perfect crystal, and the semilocal search for the defect's structures."]}}